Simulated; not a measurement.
{"formula": "Y5AuAl4", "space_group": "P4/mmm", "property": "electric field gradients and quadrupole couplings", "method": {"name": "r²SCAN", "program": "dft", "known_error": "These runs use's own PAW data, which differ from the ground state's."}, "notes": ["The gradients are for atoms at rest. Vzz is the tensor's principal value of largest size. A coupling is the size of eQVzz/h, for the isotope's tabulated quadrupole moment Q (Stone, IAEA, INDC(NDS)-0833, 2021). A site's number counts its element's sites in the structure's order.", "Spin–orbit coupling is left out, which can move the gradients at and beside Au. In our tests it moved some heavy elements' by next to nothing, and Bi's in Bi₂Se₃ by over half."], "values": {"sites": {"Y1": {"Vzz_1e21_V_per_m2": 0.24, "asymmetry": 0.0}, "Y2": {"Vzz_1e21_V_per_m2": 0.14, "asymmetry": 0.0}, "Y3": {"Vzz_1e21_V_per_m2": 0.86, "asymmetry": 0.0}, "Au": {"Vzz_1e21_V_per_m2": -3.24, "asymmetry": 0.0, "Vzz_axis": "along c", "isotope": "197Au", "quadrupole_coupling_size_MHz": 42.9, "highest_NQR_line_MHz": 21.5}, "Al1": {"Vzz_1e21_V_per_m2": 0.14, "asymmetry": 0.0, "isotope": "27Al", "quadrupole_coupling_size_MHz": 0.481, "highest_NQR_line_MHz": 0.144}, "Al2": {"Vzz_1e21_V_per_m2": -0.24, "asymmetry": 0.0, "isotope": "27Al", "quadrupole_coupling_size_MHz": 0.842, "highest_NQR_line_MHz": 0.253}}}, "structure": {"cell": {"a": 3.61, "c": 17.965}, "sites": [["Y", "1a", 0, 0, 0], ["Y", "2g", 0, 0, 0.1998], ["Y", "2g", 0, 0, 0.4023], ["Au", "1d", 0.5, 0.5, 0.5], ["Al", "2h", 0.5, 0.5, 0.0994], ["Al", "2h", 0.5, 0.5, 0.2991]], "relaxed_in": "r²SCAN", "starting_structure": "a calculated one from the Alexandria database"}, "ground_state": {"method": "r²SCAN", "program": "dft", "energy_above_hull_meV_per_atom": 53, "magnetic_order": "none"}, "notes_on_the_results": {"notes": ["By Löwdin's projections in the DFT code, Au's d orbitals hold 9.58 electrons, and dxy + dx²−y² − (dxz + dyz)/2 − dz² is 0.00, with z along the axis of Vzz. These counts move charge from anions to cations, so they compare only between sites with like neighbours, and to about 0.03 electron. A positive imbalance makes Vzz more positive, but uneven p orbitals, which aren't counted, often outweigh it.", "The gradient at Au is less sure than the known error says. Those of linear gold(I) were 11 to 38% too small, and those of square-planar gold(III) up to 1.9 mm/s off, most of all where the measured one is near zero.", "At Y1, Y2, Y3, Al1 and Al2, a coarser mesh of k-points may change the gradient by up to a quarter, or by 0.04 × 10²¹ V/m² where it is small."]}, "run_times": {"this_property": ["r²SCAN single point with electric field gradients (10 atoms, 1,734 k-points): 80 s on 4 vCPUs (Intel Xeon).", "r²SCAN single point with electric field gradients on a coarser k-mesh as a check (10 atoms, 784 k-points): 76 s on 4 vCPUs (Intel Xeon).", "r²SCAN single point (10 atoms, 392 k-points): 18 s on 4 vCPUs (AMD EPYC).", "Together these used 12 vCPU-minutes."]}}